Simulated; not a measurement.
{"formula": "Sr5InAl5", "space_group": "P-6m2", "property": "plasma frequency and Fermi velocity", "method": {"name": "r²SCAN", "program": "The DFT code and BoltzTraP2 26.3.1", "known_error": "In our tests on 28 metals, its plasma frequencies missed the measured ones by 13% in the median and were mostly too high, most of all in the magnets Fe and FeSn, at 1.7 and 2.6 times the measured."}, "notes": ["BoltzTraP2 interpolated the bands from 864 irreducible k-points. The sums over the Fermi surface are at 300 K, without spin–orbit coupling. The plasma frequency is Drude's, unscreened. All electrons are taken to have one mean free path λ, which isn't calculated. Correlations that make electrons heavier are left out."], "structure": {"cell": {"a": 5.864, "c": 10.813}, "sites": [["Sr", "1a", 0, 0, 0], ["Sr", "2h", "1/3", "2/3", 0.3283], ["Sr", "2i", "2/3", "1/3", 0.1945], ["In", "1c", "1/3", "2/3", 0], ["Al", "2g", 0, 0, 0.3085], ["Al", "3k", 0.827, 0.173, 0.5]], "relaxed_in": "r²SCAN", "starting_structure": "a calculated one, made by putting other elements into a structure from the Materials Project or the Crystallography Open Database and relaxing it with the learned potential PET-OMat"}, "values": {"plasma_frequency_eV": 2.43, "rms_fermi_velocity_1e5_m_per_s": 3.34, "resistivity_times_mean_free_path_1e-16_ohm_m2": 31.5, "lowest_plasma_frequency_eV": 2.31, "highest_plasma_frequency_eV": 2.63, "resistivity_times_mean_free_path_along_best_axis_1e-16_ohm_m2": 28.2, "resistivity_times_mean_free_path_along_worst_axis_1e-16_ohm_m2": 33.5}, "ground_state": {"method": "r²SCAN", "program": "dft", "energy_above_hull_meV_per_atom": 0, "magnetic_order": "none"}, "notes_on_the_results": {"notes": ["The plasma frequency is 2.31 eV in the ab plane and 2.63 along c, with a root mean square of 2.43. On their own k-mesh, these sums have 0.59 states per eV and atom at the Fermi level.", "The resistivity times λ is 33.5 × 10⁻¹⁶ Ω m² in the ab plane and 28.2 along c, with a harmonic mean of 31.5."]}, "run_times": {"this_property": ["r²SCAN single point with band energies (11 atoms, 196 k-points, bands at 30 k-points): 26 s on 4 vCPUs (AMD EPYC).", "r²SCAN single point with band energies, 8 runs (11 atoms, 196 k-points): from 13 s (bands at 150 k-points) to 44 s (bands at 864 k-points) on 16 vCPUs (AMD EPYC), summing to 3.3 min.", "BoltzTraP2, band interpolation and Boltzmann transport, 5 runs (11 atoms, 5 bands): from 2 s (30 irreducible k-points) to 9 s (864 irreducible k-points) on 4 vCPUs (AMD EPYC), summing to 21 s.", "Together these used 56 vCPU-minutes."]}}